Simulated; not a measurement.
{"formula": "MgCd3O4", "space_group": "P-43m", "property": "piezoelectric response", "method": {"name": "r²SCAN, from the Berry phases and stresses of strained cells, the Born charges and the vibrations at Γ, at 0 K", "program": "dft", "known_error": "In our tests of r²SCAN on three crystals like wurtzite, d₃₃ was 2 to 20% from the measured one, and a soft crystal's coefficients, or those whose electrons' and atoms' parts largely cancel, can be much further off."}, "notes": ["The coefficients are the independent ones of one domain, in Voigt's notation, with x along a and y in the plane of a and b. e is for a held strain, and d for a free crystal.", "The remaining notes are on the crystal's structure and ground state.", "The gap of an oxide of Zn, Cd, In or tetravalent Sn in r²SCAN is often half the real one."], "caution": "The crystal's structure or ground state is in some doubt; see the notes after the results.", "values": {"largest_longitudinal_e_C_per_m2": 1.0, "largest_longitudinal_d_pC_per_N": 13.3, "largest_shear_d_pC_per_N": 23.1, "size_of_hydrostatic_d_pC_per_N": 0.0, "largest_longitudinal_g_mV_m_per_N": 129, "largest_thickness_coupling_k2_percent": 6.9, "largest_shear_thickness_coupling_k2_percent": 19.3, "largest_clamped_film_e31f_C_per_m2": 1.04, "largest_harvesting_figure_GPa": 12.1, "e_C_per_m2": {"e14": 0.86}, "d_pC_per_N": {"d14": 23.1}, "elastic_constants_GPa": {"C11": 125, "C12": 105, "C44": 37.5}}, "structure": {"cell": {"a": 4.938}, "sites": [["Mg", "1a", 0, 0, 0], ["Cd", "3c", 0, 0.5, 0.5], ["O", "4e", 0.2315, 0.2315, 0.2315]], "relaxed_in": "r²SCAN", "starting_structure": "a calculated one from the Alexandria database"}, "ground_state": {"method": "r²SCAN", "program": "dft", "energy_above_hull_meV_per_atom": 110, "magnetic_order": "none"}, "notes_on_the_results": {"notes": ["The longitudinal e is largest in size along [111], at +1.00 C/m². Of that, −0.69 comes from the electrons with the atoms held, and +1.69 from the atoms' shifts.", "A plate's most nearly longitudinal thickness vibration has a coupling k² of up to 6.9%, with the plate's normal along [111]. Along it, the static permittivity with the cell held is 9.4, and the stiffness against stretching is 162 GPa. A shear thickness vibration's k² is up to 19.3%, with the normal along [110]. Its motion is along (x, y, z) = (0.00, 0.00, 1.00), with an e of 0.86 C/m² in size and a stiffness at zero field of 37.5 GPa. The static permittivity along that normal is 9.4.", "In a film that its substrate holds in the plane, the transverse coefficient e₃₁,f, which is the charge on its faces for a stretch in the plane, is up to 1.04 C/m² in size, with the film's normal along (x, y, z) = (0.59, 0.59, 0.55). With that normal, e₃₁,f is −1.04 C/m² for a stretch along (x, y, z) = (0.71, −0.71, 0.00), against −1.02 for one across that. Of the −1.04, +0.71 comes from the electrons with the atoms held, and −1.75 from the atoms' shifts. The harvesting figure e₃₁,f²/ε is up to 12.1 GPa, with the normal along (x, y, z) = (0.59, 0.59, 0.56), where the film's relative permittivity is 10.1.", "In size, the largest longitudinal d is 13.3 pC/N, along [111]. The largest voltage coefficient g of a plate with electrodes on its faces, which is d over the free crystal's permittivity, both along its normal, is 129 mV m/N, along [111]. The largest shear coefficient of any cut is 23.1 pC/N in size, with the field along [001], and the shear in the plane normal to the field. The crystal isn't polar, so an equal pressure on all sides gives no polarisation.", "The remaining notes are on the crystal's structure and ground state.", "Another structure of this formula, one built by analogy with a form of CaCd₃O₄, in space group Cmmm, lies 49 meV per atom below the crystal."]}, "run_times": {"this_property": ["r²SCAN DFPT Γ-point phonons, permittivity and Born charges with their ground state (8 atoms, 256 k-points, further k-points of its own for the field's response): 47 s on 16 vCPUs (AMD EPYC).", "r²SCAN single point with Berry-phase polarisation, 3 runs (8 atoms, 9×9×9 k-mesh): 38 to 69 s each on 4 vCPUs (AMD EPYC), summing to 2.9 min.", "Together these used 24 vCPU-minutes."]}}